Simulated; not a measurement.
{"series": "direct exchange between the top two layers, as the dopant changes (crystal: Ge; face: (001)-2×1; cover: none)", "what_changes": "the dopant", "about": "These values are gathered from the members' own records, and the series may have further members that aren't given here. A pair of members is compared in the methods that have both. The methods disagree on it if two put it in opposite orders, each by more than any stated margin, and it's otherwise too close to tell if one is within that margin. Signs are counted likewise. A percentage is null where the mean size is within the margin. Agreement between methods doesn't show that they're right.", "quantities": [{"quantity": "the barrier from the lowest earlier minimum on the surface to the saddle, in eV", "methods_and_checks": ["Plane-wave PAW DFT on slabs in the DFT code, with no zero-point terms. A learned potential proposed the structures, r²SCAN+rVV10 converged them, and any other method is a single point on those. This sort of step hasn't been checked against measurements. Where 17 of our saddles' energies from the gas were set against experiments, mostly for small molecules on silicon and metals, r²SCAN+rVV10 was off by 0.38 eV on average (70% of their mean size), and too low in 16. On the same structures the error was 0.30 eV (55%) in rev-vdW-DF2, 0.28 eV (51%) in RPBE. RPBE has no dispersion term, so can put a state that dispersion binds, as it does a large adsorbed molecule, far too high. The methods' agreement is therefore also counted without it."], "members": [{"member": "Al", "note": "Its own record lists a doubt. The program warned of one of its states in HSE06-D3(BJ).", "r²SCAN+rVV10": 1.38, "HSE06-D3(BJ)": 1.47, "rev-vdW-DF2": 0.88, "RPBE": 0.79}, {"member": "As", "note": "The program warned of one of its states in HSE06-D3(BJ).", "r²SCAN+rVV10": 1.29, "HSE06-D3(BJ)": 1.42, "rev-vdW-DF2": 1.04, "RPBE": 1.02}, {"member": "B", "note": "Its own record lists a doubt. In one of its states a bare dimer is flat, and the methods disagree on what that costs.", "r²SCAN+rVV10": 2.13, "HSE06-D3(BJ)": 2.23, "rev-vdW-DF2": 1.87, "RPBE": 1.86}, {"member": "Bi", "note": "Its own record lists a doubt. ", "r²SCAN+rVV10": 0.79, "HSE06-D3(BJ)": 0.96, "rev-vdW-DF2": 0.58, "RPBE": 0.61}, {"member": "C", "r²SCAN+rVV10": 1.92, "HSE06-D3(BJ)": 2.07, "rev-vdW-DF2": 1.77, "RPBE": 1.87}, {"member": "Ga", "r²SCAN+rVV10": 1.17, "HSE06-D3(BJ)": 1.26, "rev-vdW-DF2": 0.78, "RPBE": 0.71}, {"member": "In", "r²SCAN+rVV10": 0.86, "HSE06-D3(BJ)": 0.97, "rev-vdW-DF2": 0.48, "RPBE": 0.39}, {"member": "P", "note": "Its own record lists a doubt.", "r²SCAN+rVV10": 1.54, "HSE06-D3(BJ)": 1.75, "rev-vdW-DF2": 1.32, "RPBE": 1.35}, {"member": "Sb", "note": "Its own record lists a doubt. In one of its states a bare dimer is flat, and the methods disagree on what that costs. The program warned of one of its states in HSE06-D3(BJ).", "r²SCAN+rVV10": 1.24, "HSE06-D3(BJ)": 1.51, "rev-vdW-DF2": 0.94, "RPBE": 1.01}, {"member": "Si", "r²SCAN+rVV10": 1.82, "HSE06-D3(BJ)": 1.86, "rev-vdW-DF2": 1.41, "RPBE": 1.42}, {"member": "Sn", "note": "Its own record lists a doubt. In one of its states a bare dimer is flat, and the methods disagree on what that costs. The program warned of one of its states in HSE06-D3(BJ).", "r²SCAN+rVV10": 1.37, "HSE06-D3(BJ)": 1.52, "rev-vdW-DF2": 1.01, "RPBE": 1.02}], "agreement": {"margin": 0.03, "all methods but RPBE": {"on_each_member's_sign": {"agree": 11, "disagree": 0}, "on_each_pair's_order": {"agree": 48, "disagree": 4, "too_close_to_tell": 3}}, "all methods": {"on_each_member's_sign": {"agree": 11, "disagree": 0}, "on_each_pair's_order": {"agree": 47, "disagree": 4, "too_close_to_tell": 4}}, "HSE06-D3(BJ) against r²SCAN+rVV10": {"on_each_member's_sign": {"agree": 11, "disagree": 0}, "on_each_pair's_order": {"agree": 50, "disagree": 2, "too_close_to_tell": 3}, "mean_difference": 0.137, "mean_absolute_difference_as_percent_of_the_mean_size": 9.7, "mean_absolute_difference_in_changes_between_members_as_percent_of_their_mean_size": 14.8}, "rev-vdW-DF2 against r²SCAN+rVV10": {"on_each_member's_sign": {"agree": 11, "disagree": 0}, "on_each_pair's_order": {"agree": 50, "disagree": 3, "too_close_to_tell": 2}, "mean_difference": -0.312, "mean_absolute_difference_as_percent_of_the_mean_size": 22.1, "mean_absolute_difference_in_changes_between_members_as_percent_of_their_mean_size": 25.2}, "RPBE against r²SCAN+rVV10": {"on_each_member's_sign": {"agree": 11, "disagree": 0}, "on_each_pair's_order": {"agree": 47, "disagree": 3, "too_close_to_tell": 5}, "mean_difference": -0.315, "mean_absolute_difference_as_percent_of_the_mean_size": 22.3, "mean_absolute_difference_in_changes_between_members_as_percent_of_their_mean_size": 37.5}}}, {"quantity": "the largest rise on the whole way from the reactants to the products, any desorption included, in eV", "methods_and_checks": ["Plane-wave PAW DFT on slabs in the DFT code, with no zero-point terms. A learned potential proposed the structures, r²SCAN+rVV10 converged them, and any other method is a single point on those. This sort of step hasn't been checked against measurements. Where 17 of our saddles' energies from the gas were set against experiments, mostly for small molecules on silicon and metals, r²SCAN+rVV10 was off by 0.38 eV on average (70% of their mean size), and too low in 16. On the same structures the error was 0.30 eV (55%) in rev-vdW-DF2, 0.28 eV (51%) in RPBE. RPBE has no dispersion term, so can put a state that dispersion binds, as it does a large adsorbed molecule, far too high. The methods' agreement is therefore also counted without it."], "members": [{"member": "Al", "note": "Its own record lists a doubt. The program warned of one of its states in HSE06-D3(BJ).", "r²SCAN+rVV10": 1.38, "HSE06-D3(BJ)": 1.47, "rev-vdW-DF2": 0.88, "RPBE": 0.79}, {"member": "As", "note": "The program warned of one of its states in HSE06-D3(BJ).", "r²SCAN+rVV10": 1.29, "HSE06-D3(BJ)": 1.42, "rev-vdW-DF2": 1.04, "RPBE": 1.02}, {"member": "B", "note": "Its own record lists a doubt. In one of its states a bare dimer is flat, and the methods disagree on what that costs.", "r²SCAN+rVV10": 2.13, "HSE06-D3(BJ)": 2.23, "rev-vdW-DF2": 1.87, "RPBE": 1.86}, {"member": "Bi", "note": "Its own record lists a doubt. ", "r²SCAN+rVV10": 0.79, "HSE06-D3(BJ)": 0.96, "rev-vdW-DF2": 0.58, "RPBE": 0.61}, {"member": "C", "r²SCAN+rVV10": 1.92, "HSE06-D3(BJ)": 2.07, "rev-vdW-DF2": 1.77, "RPBE": 1.87}, {"member": "Ga", "r²SCAN+rVV10": 1.17, "HSE06-D3(BJ)": 1.26, "rev-vdW-DF2": 0.78, "RPBE": 0.71}, {"member": "In", "r²SCAN+rVV10": 0.86, "HSE06-D3(BJ)": 0.97, "rev-vdW-DF2": 0.52, "RPBE": 0.46}, {"member": "P", "note": "Its own record lists a doubt.", "r²SCAN+rVV10": 1.54, "HSE06-D3(BJ)": 1.75, "rev-vdW-DF2": 1.32, "RPBE": 1.35}, {"member": "Sb", "note": "Its own record lists a doubt. In one of its states a bare dimer is flat, and the methods disagree on what that costs. The program warned of one of its states in HSE06-D3(BJ).", "r²SCAN+rVV10": 1.24, "HSE06-D3(BJ)": 1.51, "rev-vdW-DF2": 0.94, "RPBE": 1.01}, {"member": "Si", "r²SCAN+rVV10": 1.82, "HSE06-D3(BJ)": 1.86, "rev-vdW-DF2": 1.41, "RPBE": 1.42}, {"member": "Sn", "note": "Its own record lists a doubt. In one of its states a bare dimer is flat, and the methods disagree on what that costs. The program warned of one of its states in HSE06-D3(BJ).", "r²SCAN+rVV10": 1.37, "HSE06-D3(BJ)": 1.52, "rev-vdW-DF2": 1.01, "RPBE": 1.02}], "agreement": {"margin": 0.03, "all methods but RPBE": {"on_each_member's_sign": {"agree": 11, "disagree": 0}, "on_each_pair's_order": {"agree": 48, "disagree": 4, "too_close_to_tell": 3}}, "all methods": {"on_each_member's_sign": {"agree": 11, "disagree": 0}, "on_each_pair's_order": {"agree": 47, "disagree": 4, "too_close_to_tell": 4}}, "HSE06-D3(BJ) against r²SCAN+rVV10": {"on_each_member's_sign": {"agree": 11, "disagree": 0}, "on_each_pair's_order": {"agree": 50, "disagree": 2, "too_close_to_tell": 3}, "mean_difference": 0.137, "mean_absolute_difference_as_percent_of_the_mean_size": 9.7, "mean_absolute_difference_in_changes_between_members_as_percent_of_their_mean_size": 14.8}, "rev-vdW-DF2 against r²SCAN+rVV10": {"on_each_member's_sign": {"agree": 11, "disagree": 0}, "on_each_pair's_order": {"agree": 50, "disagree": 3, "too_close_to_tell": 2}, "mean_difference": -0.308, "mean_absolute_difference_as_percent_of_the_mean_size": 21.9, "mean_absolute_difference_in_changes_between_members_as_percent_of_their_mean_size": 24.7}, "RPBE against r²SCAN+rVV10": {"on_each_member's_sign": {"agree": 11, "disagree": 0}, "on_each_pair's_order": {"agree": 47, "disagree": 3, "too_close_to_tell": 5}, "mean_difference": -0.308, "mean_absolute_difference_as_percent_of_the_mean_size": 21.9, "mean_absolute_difference_in_changes_between_members_as_percent_of_their_mean_size": 35.9}}}, {"quantity": "the reaction energy, in eV", "methods_and_checks": ["Plane-wave PAW DFT on slabs in the DFT code, with no zero-point terms. A learned potential proposed the structures, r²SCAN+rVV10 converged them, and any other method is a single point on those. This sort of step hasn't been checked against measurements. Where 17 of our saddles' energies from the gas were set against experiments, mostly for small molecules on silicon and metals, r²SCAN+rVV10 was off by 0.38 eV on average (70% of their mean size), and too low in 16. On the same structures the error was 0.30 eV (55%) in rev-vdW-DF2, 0.28 eV (51%) in RPBE. RPBE has no dispersion term, so can put a state that dispersion binds, as it does a large adsorbed molecule, far too high. The methods' agreement is therefore also counted without it."], "members": [{"member": "Al", "note": "Its own record lists a doubt.", "r²SCAN+rVV10": -0.38, "HSE06-D3(BJ)": -0.37, "rev-vdW-DF2": -0.32, "RPBE": -0.33}, {"member": "As", "note": "The program warned of one of its states in HSE06-D3(BJ).", "r²SCAN+rVV10": -0.52, "HSE06-D3(BJ)": -0.48, "rev-vdW-DF2": -0.35, "RPBE": -0.43}, {"member": "B", "note": "Its own record lists a doubt. In one of its states a bare dimer is flat, and the methods disagree on what that costs.", "r²SCAN+rVV10": 0.06, "HSE06-D3(BJ)": 0.09, "rev-vdW-DF2": 0.16, "RPBE": 0.18}, {"member": "Bi", "note": "Its own record lists a doubt.", "r²SCAN+rVV10": -1.02, "HSE06-D3(BJ)": -0.96, "rev-vdW-DF2": -0.85, "RPBE": -0.89}, {"member": "C", "r²SCAN+rVV10": -0.19, "HSE06-D3(BJ)": -0.16, "rev-vdW-DF2": 0.03, "RPBE": 0.04}, {"member": "Ga", "r²SCAN+rVV10": -0.42, "HSE06-D3(BJ)": -0.43, "rev-vdW-DF2": -0.36, "RPBE": -0.4}, {"member": "In", "r²SCAN+rVV10": -0.58, "HSE06-D3(BJ)": -0.58, "rev-vdW-DF2": -0.51, "RPBE": -0.54}, {"member": "P", "note": "Its own record lists a doubt.", "r²SCAN+rVV10": -0.24, "HSE06-D3(BJ)": -0.18, "rev-vdW-DF2": -0.07, "RPBE": -0.08}, {"member": "Sb", "note": "Its own record lists a doubt. In one of its states a bare dimer is flat, and the methods disagree on what that costs.", "r²SCAN+rVV10": -0.64, "HSE06-D3(BJ)": -0.54, "rev-vdW-DF2": -0.51, "RPBE": -0.51}, {"member": "Si", "r²SCAN+rVV10": 0.18, "HSE06-D3(BJ)": 0.17, "rev-vdW-DF2": 0.19, "RPBE": 0.21}, {"member": "Sn", "note": "Its own record lists a doubt. In one of its states a bare dimer is flat, and the methods disagree on what that costs.", "r²SCAN+rVV10": -0.29, "HSE06-D3(BJ)": -0.27, "rev-vdW-DF2": -0.29, "RPBE": -0.3}], "agreement": {"margin": 0.03, "all methods but RPBE": {"on_each_member's_sign": {"agree": 10, "disagree": 0, "too_close_to_tell": 1}, "on_each_pair's_order": {"agree": 49, "disagree": 1, "too_close_to_tell": 5}}, "all methods": {"on_each_member's_sign": {"agree": 10, "disagree": 1}, "on_each_pair's_order": {"agree": 49, "disagree": 1, "too_close_to_tell": 5}}, "HSE06-D3(BJ) against r²SCAN+rVV10": {"on_each_member's_sign": {"agree": 11, "disagree": 0}, "on_each_pair's_order": {"agree": 53, "disagree": 1, "too_close_to_tell": 1}, "mean_difference": 0.03, "mean_absolute_difference_as_percent_of_the_mean_size": 8.2, "mean_absolute_difference_in_changes_between_members_as_percent_of_their_mean_size": 10.1}, "rev-vdW-DF2 against r²SCAN+rVV10": {"on_each_member's_sign": {"agree": 10, "disagree": 0, "too_close_to_tell": 1}, "on_each_pair's_order": {"agree": 50, "disagree": 0, "too_close_to_tell": 5}, "mean_difference": 0.105, "mean_absolute_difference_as_percent_of_the_mean_size": 25.7, "mean_absolute_difference_in_changes_between_members_as_percent_of_their_mean_size": 22.0}, "RPBE against r²SCAN+rVV10": {"on_each_member's_sign": {"agree": 10, "disagree": 1}, "on_each_pair's_order": {"agree": 51, "disagree": 0, "too_close_to_tell": 4}, "mean_difference": 0.09, "mean_absolute_difference_as_percent_of_the_mean_size": 22.3, "mean_absolute_difference_in_changes_between_members_as_percent_of_their_mean_size": 21.7}}}]}